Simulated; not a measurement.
{"film": "amorphous GeS₂", "gas": "H₂O", "bond": "S–S", "reaction": "S–S + H₂O → S–OH + H–S", "method": "Plane-wave PAW DFT in VASP 6.6.1, at Γ, in fixed periodic cells with one molecule and no spin. The learned potential PET-MAD, with D3(BJ), proposed paths from each bond's roomiest sides, chose the bonds that DFT repeats, and chose the optimiser's steps. r²SCAN+rVV10 converged every minimum and saddle on its own forces at 400 eV, and relaxed down both sides of each saddle. Vibrations, and the energies that an outcome or a doubt quotes, are also at those settings. The other energies are single points at those structures, at 600 eV and with harder PAW datasets for most non-metals, in r²SCAN+rVV10, r²SCAN, rev-vdW-DF2 and PBE0-D3(BJ), of which the last three may prefer other structures. The top and the products were also tried as a triplet and with opposed spins, in r²SCAN+rVV10.", "cells": "The film is modelled by 6 periodic cells, with no surface, which were chosen from 10 for a low energy and a wide gap. First a learned NEP potential quenched them from the melt at a median of about 0.5 K/ps under 0.3 GPa, and the learned PET-MAD-S 1.6 annealed those. r²SCAN, in an earlier build of our DFT code, then aged each by keeping whichever of over 100 local disturbances lowered it, and r²SCAN+rVV10 relaxed it to zero stress. This record uses 5 of them, with their atoms relaxed again in VASP.", "atoms_in_a_cell": {"Ge": 34, "S": 68}, "check_against_measurements": "These reactions missed our check against the literature, which is thin, and covers only H₂O and H₂ at Si–O, Ge–O, Si–Si and Si–N. With zero-point energies, r²SCAN+rVV10's lowest energies of reaction were 0.5 to 1.6 eV under four measured enthalpies, in silica, a sodium silicate and amorphous silicon, with one sign right. That mean error of 1.1 eV, or 530% of their size, misses both our first mark of 35% and the looser 0.3 eV that replaced it. Looking afterwards, we found each measured value between our lowest and typical ones, so these quickly made cells' most strained bonds are probably weaker than those that such measurements see. Only two of three measured orders were right, as H₂ came out harder to free from silicon than from its nitride. Two barriers met their mark of 25% on average, which says little: H₂'s release from silicon was 36% too high, and SiO₂'s typical barrier for H₂O matched a value that a model only extrapolates from the growth of cracks.", "known_errors": "In 14 such reactions of small molecules, all four functionals put the top too low against CCSD(T), by 0.16 to 0.23 eV on average (12 to 18%). So their agreement doesn't bound the error, and a rate may be 10³ to 10⁴ times too high at 25 °C, though tunnelling would raise the true one. Their energies of reaction were 0.03 to 0.05 eV off (4 to 8%). At 26 bonds in films, none of them a sulphide or selenide, our second DFT code agreed in r²SCAN+rVV10 to about 0.01 eV (1 to 2%). So did a 2×2×2 mesh, but for In₂O₃ and silicon's Si–Si, where it was 0.05 to 0.08 eV higher (3 to 13%). The search can miss the molecule's lowest pose near a bond, which leaves a barrier too low. The rest is by the learned potential. In a cell twice as wide, tops moved by 0.05 eV on average (3%) and products by 0.08 eV (13%), mostly down. The choice of random bonds leaves a typical value unsure by about 0.2 eV (11% of a top, and 27% of an energy of reaction), and a lowest value depends on these cells' few most strained bonds. In eight cases of silicon's compounds with no metal, a search with twice the effort moved no lowest or median top or energy of reaction by over 0.07 eV (7% of their mean size).", "definitions": "The molecule H–Y splits across one of the film's bonds M–X, to give M–Y and X–H. Here M is S, X is S, and Y is the molecule's O. Energies over the free gas include the strain of making room in a cell of fixed volume, which a surface would spare, and which can outweigh the bonds' own energies in a dense film or for a large molecule. The molecule reacts alone, inside the film. A second molecule, a surface, a charge or a radical can lower the barrier greatly. Other reactions, as where H goes to an atom that isn't bonded to M, weren't searched, and may be easier or end lower. These products too may lie lower once they have moved further apart. The top is the path's highest saddle, and the barrier counts from the lowest minimum found before it, which is usually the intact molecule near the bond or bound to M. Its way through the film to that minimum isn't included, and may be the slower step. The potential also proposed other forms of the molecule and of the products near the path's two ends, and the ways between those and the path weren't followed. The energy of reaction is that of the products' lowest form found. Where the film relaxed lower once the gas was taken away, energies count from that. Rates are for one bond, by harmonic transition-state theory, with no tunnelling or back reaction. Only the molecule, M, X and X's own H vibrate, none more softly than 60 cm⁻¹. A prefactor goes with the barrier as given, and so holds the zero-point term. The rate at 1 bar is the rate once there times the chance that a molecule is there, in equilibrium with an ideal gas, and free energies have each gas at 1 bar. The film needn't last at these temperatures.", "search": "The cells have 26 such bonds, counting each from both ends. The potential searched 26 at random. At the random ones it found a saddle at 17, other bonds reacting too or instead at 8 and no path at 1. Those counts aren't DFT's.", "summary_eV": {"the lowest top over the free gas": {"r²SCAN+rVV10": 1.65, "r²SCAN": 1.85, "rev-vdW-DF2": 1.55, "PBE0-D3(BJ)": 1.87}, "the barrier at the bond with the lowest top": {"r²SCAN+rVV10": 2.11, "r²SCAN": 2.15, "rev-vdW-DF2": 1.99, "PBE0-D3(BJ)": 2.28}, "the lowest energy of reaction": {"r²SCAN+rVV10": 0.16, "r²SCAN": 0.3, "rev-vdW-DF2": 0.25, "PBE0-D3(BJ)": 0.18}, "a typical top over the free gas": {"r²SCAN+rVV10": 2.48, "r²SCAN": 2.68, "rev-vdW-DF2": 2.23, "PBE0-D3(BJ)": 2.79, "note": "It's over 3 bonds. The potential found a path of this reaction's own at only 17 of 26 random bonds."}, "a typical barrier": {"r²SCAN+rVV10": 2.84, "r²SCAN": 2.86, "rev-vdW-DF2": 2.54, "PBE0-D3(BJ)": 3.09, "note": "It's over 3 bonds. The potential found a path of this reaction's own at only 17 of 26 random bonds."}, "a typical energy of reaction": {"r²SCAN+rVV10": 0.66, "r²SCAN": 0.85, "rev-vdW-DF2": 0.67, "PBE0-D3(BJ)": 0.74, "note": "It's over 3 bonds. The potential found a path of this reaction's own at only 17 of 26 random bonds."}}, "methods_agree_on": {"the sign of the lowest energy of reaction": true, "the sign of a typical energy of reaction": true, "the order of the bonds' tops": true, "the order of their energies of reaction": true}, "bonds": [{"cell": 1, "atoms_M_and_X": [88, 95], "chosen_for": "low products", "outcome": "The path has one saddle. The barrier counts from another minimum of the molecule's, which lies 0.03 eV under the path's start. The products' lowest form is 0.83 eV under the path's own end.", "over_the_free_gas_and_the_bare_film_eV": {"before the top": {"r²SCAN+rVV10": -0.41, "r²SCAN": -0.26, "rev-vdW-DF2": -0.43, "PBE0-D3(BJ)": -0.38}, "top": {"r²SCAN+rVV10": 1.83, "r²SCAN": 2.04, "rev-vdW-DF2": 1.75, "PBE0-D3(BJ)": 2.04}, "products": {"r²SCAN+rVV10": 0.56, "r²SCAN": 0.74, "rev-vdW-DF2": 0.59, "PBE0-D3(BJ)": 0.67}}, "barrier_eV": {"r²SCAN+rVV10": 2.25, "r²SCAN": 2.3, "rev-vdW-DF2": 2.18, "PBE0-D3(BJ)": 2.41}, "r²SCAN+rVV10": {"zero-point_energies_to_add_eV": {"before the top": 0.05, "top": 0.0, "products": 0.01}, "top's_imaginary_wavenumber_with_the_rest_of_the_film_held_per_cm": 111, "bare_film": {"M's_neighbours_Å": "S 2.05, S 2.06", "X's_neighbours_Å": "S 2.05, Ge 2.24", "angles_at_X_from_M_degrees": [98], "distances_Å": {"M–X": 2.05}, "Bader_charges": {"M": 0.02, "X": -0.34}, "gap_at_Γ_eV": {"r²SCAN+rVV10": 1.96, "PBE0-D3(BJ)": 3.29}}, "before the top": {"distances_Å": {"M–X": 2.05, "M–Y": 6.97, "Y–H": 0.97, "X–H": 9.26}, "Bader_charges": {"M": 0.02, "X": -0.34, "Y": -1.26, "H": 0.62}, "Y's_neighbours_Å": "H 0.97, H 0.97", "gap_at_Γ_eV": {"r²SCAN+rVV10": 1.87, "PBE0-D3(BJ)": 3.19}}, "top": {"distances_Å": {"M–X": 3.54, "M–Y": 1.92, "Y–H": 1.09, "X–H": 1.75}, "Bader_charges": {"M": 0.26, "X": -0.8, "Y": -1.09, "H": 0.56}, "gap_at_Γ_eV": {"r²SCAN+rVV10": 1.45, "PBE0-D3(BJ)": 2.72}}, "products": {"distances_Å": {"M–X": 3.36, "M–Y": 1.65, "Y–H": 5.4, "X–H": 1.35}, "Bader_charges": {"M": 0.57, "X": -0.29, "Y": -1.15, "H": -0.02}, "Y's_neighbours_Å": "H 0.98, S 1.65", "gap_at_Γ_eV": {"r²SCAN+rVV10": 1.95, "PBE0-D3(BJ)": 3.28}}, "atoms_about_M_at_the_top_Å": "S(M) 0.00 0.00 0.00; O(Y) -0.42 1.15 1.48; S -1.73 -0.90 -0.04; H(H) -0.35 2.13 1.01; H 0.31 1.16 2.17; Ge 0.57 -1.55 -2.36; S(X) 0.07 3.54 0.05; Ge -1.81 3.96 -0.82; S 1.60 6.07 -0.12", "rates": {"25 °C": {"log10_prefactor_per_s": 12.3, "log10_rate_once_there_per_s": -25.7, "log10_rate_at_1_bar_per_s": -26.1, "its_range_over_the_methods": [-29.4, -24.8], "free_energy_of_reaction_eV": 0.99}, "400 °C": {"log10_prefactor_per_s": 11.3, "log10_rate_once_there_per_s": -5.5, "log10_rate_at_1_bar_per_s": -8.9, "its_range_over_the_methods": [-10.5, -8.3], "free_energy_of_reaction_eV": 1.54}, "900 °C": {"log10_prefactor_per_s": 11.0, "log10_rate_once_there_per_s": 1.3, "log10_rate_at_1_bar_per_s": -3.0, "its_range_over_the_methods": [-3.9, -2.7], "free_energy_of_reaction_eV": 2.22}}}}, {"cell": 1, "atoms_M_and_X": [95, 88], "chosen_for": "being typical", "no_result": "r²SCAN+rVV10 gave no result here. The search hadn't ended after 87 DFT calculations."}, {"cell": 2, "atoms_M_and_X": [64, 91], "chosen_for": "a low top", "outcome": "The path has one saddle. The barrier counts from another minimum of the molecule's, which lies 0.23 eV under the path's start. The products' lowest form is 0.11 eV under the path's own end.", "over_the_free_gas_and_the_bare_film_eV": {"before the top": {"r²SCAN+rVV10": -0.31, "r²SCAN": -0.12, "rev-vdW-DF2": -0.19, "PBE0-D3(BJ)": -0.28}, "top": {"r²SCAN+rVV10": 1.83, "r²SCAN": 2.02, "rev-vdW-DF2": 1.64, "PBE0-D3(BJ)": 2.07}, "products": {"r²SCAN+rVV10": 0.77, "r²SCAN": 0.96, "rev-vdW-DF2": 0.8, "PBE0-D3(BJ)": 0.82}}, "barrier_eV": {"r²SCAN+rVV10": 2.14, "r²SCAN": 2.14, "rev-vdW-DF2": 1.84, "PBE0-D3(BJ)": 2.35}, "r²SCAN+rVV10": {"zero-point_energies_to_add_eV": {"before the top": 0.08, "top": 0.05, "products": 0.02}, "top's_imaginary_wavenumber_with_the_rest_of_the_film_held_per_cm": 86, "bare_film": {"M's_neighbours_Å": "S 2.06, Ge 2.23", "X's_neighbours_Å": "S 2.06, Ge 2.27", "angles_at_X_from_M_degrees": [106], "distances_Å": {"M–X": 2.06}, "Bader_charges": {"M": -0.31, "X": -0.32}, "gap_at_Γ_eV": {"r²SCAN+rVV10": 1.5, "PBE0-D3(BJ)": 2.79}}, "before the top": {"distances_Å": {"M–X": 2.06, "M–Y": 3.17, "Y–H": 0.97, "X–H": 4.62}, "Bader_charges": {"M": -0.32, "X": -0.32, "Y": -1.26, "H": 0.61}, "Y's_neighbours_Å": "H 0.97, H 0.98", "gap_at_Γ_eV": {"r²SCAN+rVV10": 1.52, "PBE0-D3(BJ)": 2.84}}, "top": {"distances_Å": {"M–X": 3.08, "M–Y": 2.96, "Y–H": 0.97, "X–H": 2.22}, "Bader_charges": {"M": -0.16, "X": -0.75, "Y": -1.23, "H": 0.61}, "other_bonds_changed": {"made": {"S–S(M)": 1}}, "gap_at_Γ_eV": {"r²SCAN+rVV10": 1.29, "PBE0-D3(BJ)": 2.59}}, "products": {"distances_Å": {"M–X": 2.89, "M–Y": 1.66, "Y–H": 4.7, "X–H": 1.35}, "Bader_charges": {"M": 0.24, "X": -0.29, "Y": -1.17, "H": 0.0}, "Y's_neighbours_Å": "H 1.00, S 1.66", "gap_at_Γ_eV": {"r²SCAN+rVV10": 1.55, "PBE0-D3(BJ)": 2.87}}, "atoms_about_M_at_the_top_Å": "S(M) 0.00 0.00 0.00; S 2.06 0.10 0.32; Ge -1.10 1.37 1.45; O(Y) -2.43 -0.08 -1.67; H(H) -2.84 -0.52 -0.90; S(X) -2.34 -1.83 0.81; H -2.18 -0.81 -2.27; S -3.08 2.01 0.57; Ge -2.37 -1.40 2.88; S -4.15 0.27 -4.10", "rates": {"25 °C": {"log10_prefactor_per_s": 13.4, "log10_rate_once_there_per_s": -22.7, "log10_rate_at_1_bar_per_s": -26.0, "its_range_over_the_methods": [-30.1, -22.9], "free_energy_of_reaction_eV": 1.23}, "400 °C": {"log10_prefactor_per_s": 13.4, "log10_rate_once_there_per_s": -2.6, "log10_rate_at_1_bar_per_s": -8.2, "its_range_over_the_methods": [-10.1, -6.9], "free_energy_of_reaction_eV": 1.83}, "900 °C": {"log10_prefactor_per_s": 13.4, "log10_rate_once_there_per_s": 4.2, "log10_rate_at_1_bar_per_s": -2.0, "its_range_over_the_methods": [-3.0, -1.2], "free_energy_of_reaction_eV": 2.57}}}}, {"cell": 2, "atoms_M_and_X": [91, 64], "chosen_for": "a low top", "outcome": "The path has 2 saddles. The barrier counts from another minimum of the molecule's, which lies 0.02 eV under the path's start. With the rest of the film held, the reacting atoms have no unstable vibration at the top, so their softest stands in for it, and any rate is rougher.", "over_the_free_gas_and_the_bare_film_eV": {"before the top": {"r²SCAN+rVV10": -0.47, "r²SCAN": -0.3, "rev-vdW-DF2": -0.45, "PBE0-D3(BJ)": -0.41}, "top": {"r²SCAN+rVV10": 1.65, "r²SCAN": 1.85, "rev-vdW-DF2": 1.55, "PBE0-D3(BJ)": 1.87}, "products": {"r²SCAN+rVV10": 0.86, "r²SCAN": 1.06, "rev-vdW-DF2": 0.92, "PBE0-D3(BJ)": 0.91}}, "barrier_eV": {"r²SCAN+rVV10": 2.11, "r²SCAN": 2.15, "rev-vdW-DF2": 1.99, "PBE0-D3(BJ)": 2.28}, "r²SCAN+rVV10": {"zero-point_energies_to_add_eV": {"before the top": 0.05, "top": 0.04, "products": 0.01}, "each_step's_start,_saddle_and_end_over_the_path's_start,_at_the_search's_settings,_eV": [[0.0, 1.87, 0.71], [0.71, 2.08, 1.33]], "bare_film": {"M's_neighbours_Å": "S 2.06, Ge 2.27", "X's_neighbours_Å": "S 2.06, Ge 2.23", "angles_at_X_from_M_degrees": [100], "distances_Å": {"M–X": 2.06}, "Bader_charges": {"M": -0.32, "X": -0.31}, "gap_at_Γ_eV": {"r²SCAN+rVV10": 1.5, "PBE0-D3(BJ)": 2.79}}, "before the top": {"distances_Å": {"M–X": 2.05, "M–Y": 5.17, "Y–H": 0.97, "X–H": 6.59}, "Bader_charges": {"M": -0.32, "X": -0.3, "Y": -1.23, "H": 0.61}, "Y's_neighbours_Å": "H 0.97, H 0.97", "gap_at_Γ_eV": {"r²SCAN+rVV10": 1.52, "PBE0-D3(BJ)": 2.81}}, "top": {"distances_Å": {"M–X": 3.66, "M–Y": 2.01, "Y–H": 1.06, "X–H": 1.86}, "Bader_charges": {"M": -0.11, "X": -0.79, "Y": -1.13, "H": 0.59}, "other_bonds_changed": {"made": {"S(M)–S": 1}}, "gap_at_Γ_eV": {"r²SCAN+rVV10": 1.43, "PBE0-D3(BJ)": 2.7}}, "products": {"distances_Å": {"M–X": 3.49, "M–Y": 1.64, "Y–H": 4.0, "X–H": 1.35}, "Bader_charges": {"M": 0.24, "X": -0.33, "Y": -1.16, "H": 0.02}, "Y's_neighbours_Å": "H 0.98, S 1.64", "gap_at_Γ_eV": {"r²SCAN+rVV10": 1.53, "PBE0-D3(BJ)": 2.82}}, "atoms_about_M_at_the_top_Å": "S(M) 0.00 0.00 0.00; O(Y) 1.44 -0.86 -1.11; Ge 1.28 0.81 1.55; S -1.05 1.22 1.77; H(H) 1.76 -0.01 -1.64; H 1.02 -1.46 -1.76; S(X) 2.16 1.60 -2.49; Ge 1.85 3.10 -1.06", "rates": {"25 °C": {"log10_prefactor_per_s": 11.5, "log10_rate_once_there_per_s": -24.3, "log10_rate_at_1_bar_per_s": -24.3, "its_range_over_the_methods": [-27.4, -22.4], "free_energy_of_reaction_eV": 1.28}, "400 °C": {"log10_prefactor_per_s": 10.9, "log10_rate_once_there_per_s": -5.0, "log10_rate_at_1_bar_per_s": -7.9, "its_range_over_the_methods": [-9.5, -7.1], "free_energy_of_reaction_eV": 1.81}, "900 °C": {"log10_prefactor_per_s": 10.6, "log10_rate_once_there_per_s": 1.5, "log10_rate_at_1_bar_per_s": -2.4, "its_range_over_the_methods": [-3.4, -2.0], "free_energy_of_reaction_eV": 2.47}}}}, {"cell": 3, "atoms_M_and_X": [65, 79], "chosen_for": "being typical", "outcome": "The path has 2 saddles. The products' lowest form is 0.06 eV under the path's own end.", "over_the_free_gas_and_the_bare_film_eV": {"before the top": {"r²SCAN+rVV10": -0.37, "r²SCAN": -0.18, "rev-vdW-DF2": -0.37, "PBE0-D3(BJ)": -0.32}, "top": {"r²SCAN+rVV10": 2.36, "r²SCAN": 2.56, "rev-vdW-DF2": 2.11, "PBE0-D3(BJ)": 2.67}, "products": {"r²SCAN+rVV10": 0.65, "r²SCAN": 0.83, "rev-vdW-DF2": 0.64, "PBE0-D3(BJ)": 0.71}}, "barrier_eV": {"r²SCAN+rVV10": 2.73, "r²SCAN": 2.74, "rev-vdW-DF2": 2.48, "PBE0-D3(BJ)": 2.99}, "r²SCAN+rVV10": {"zero-point_energies_to_add_eV": {"before the top": 0.05, "top": -0.05, "products": 0.01}, "top's_imaginary_wavenumber_with_the_rest_of_the_film_held_per_cm": 471, "each_step's_start,_saddle_and_end_over_the_path's_start,_at_the_search's_settings,_eV": [[0.0, 2.69, 2.42], [2.42, 2.57, 1.05]], "bare_film": {"M's_neighbours_Å": "S 2.02, Ge 2.28", "X's_neighbours_Å": "S 2.02, Ge 2.27", "angles_at_X_from_M_degrees": [105], "distances_Å": {"M–X": 2.02}, "Bader_charges": {"M": -0.28, "X": -0.29}, "gap_at_Γ_eV": {"r²SCAN+rVV10": 1.73, "PBE0-D3(BJ)": 3.0}}, "before the top": {"distances_Å": {"M–X": 2.02, "M–Y": 4.57, "Y–H": 0.97, "X–H": 4.69}, "Bader_charges": {"M": -0.29, "X": -0.3, "Y": -1.24, "H": 0.61}, "Y's_neighbours_Å": "H 0.97, H 0.97", "gap_at_Γ_eV": {"r²SCAN+rVV10": 1.72, "PBE0-D3(BJ)": 2.99}}, "top": {"distances_Å": {"M–X": 2.06, "M–Y": 2.0, "Y–H": 1.74, "X–H": 1.4}, "Bader_charges": {"M": 0.13, "X": -0.1, "Y": -1.08, "H": 0.23}, "gap_at_Γ_eV": {"r²SCAN+rVV10": 1.72, "PBE0-D3(BJ)": 2.99}}, "products": {"distances_Å": {"M–X": 2.98, "M–Y": 1.67, "Y–H": 4.82, "X–H": 1.36}, "Bader_charges": {"M": 0.24, "X": -0.3, "Y": -1.15, "H": 0.0}, "Y's_neighbours_Å": "H 0.98, S 1.67", "gap_at_Γ_eV": {"r²SCAN+rVV10": 1.74, "PBE0-D3(BJ)": 3.02}}, "atoms_about_M_at_the_top_Å": "S(M) 0.00 0.00 0.00; O(Y) -1.19 -0.32 1.57; S(X) -1.67 1.00 -0.69; H(H) -2.28 0.39 0.41; Ge 1.35 0.94 -1.78; H -1.01 -1.24 1.82; Ge -1.52 3.15 0.39; S -4.64 0.07 1.76", "rates": {"25 °C": {"log10_prefactor_per_s": 13.5, "log10_rate_once_there_per_s": -32.6, "log10_rate_at_1_bar_per_s": -33.4, "its_range_over_the_methods": [-38.6, -29.2], "free_energy_of_reaction_eV": 1.07}, "400 °C": {"log10_prefactor_per_s": 12.5, "log10_rate_once_there_per_s": -8.0, "log10_rate_at_1_bar_per_s": -11.6, "its_range_over_the_methods": [-13.9, -9.7], "free_energy_of_reaction_eV": 1.62}, "900 °C": {"log10_prefactor_per_s": 12.1, "log10_rate_once_there_per_s": 0.4, "log10_rate_at_1_bar_per_s": -3.9, "its_range_over_the_methods": [-5.2, -2.8], "free_energy_of_reaction_eV": 2.31}}}}, {"cell": 3, "atoms_M_and_X": [94, 74], "chosen_for": "being typical", "outcome": "The path has 2 saddles.", "over_the_free_gas_and_the_bare_film_eV": {"before the top": {"r²SCAN+rVV10": -0.38, "r²SCAN": -0.19, "rev-vdW-DF2": -0.31, "PBE0-D3(BJ)": -0.31}, "top": {"r²SCAN+rVV10": 2.47, "r²SCAN": 2.67, "rev-vdW-DF2": 2.22, "PBE0-D3(BJ)": 2.82}, "products": {"r²SCAN+rVV10": 0.71, "r²SCAN": 0.88, "rev-vdW-DF2": 0.72, "PBE0-D3(BJ)": 0.77}}, "barrier_eV": {"r²SCAN+rVV10": 2.85, "r²SCAN": 2.86, "rev-vdW-DF2": 2.53, "PBE0-D3(BJ)": 3.13}, "r²SCAN+rVV10": {"zero-point_energies_to_add_eV": {"before the top": 0.06, "top": -0.06, "products": 0.02}, "top's_imaginary_wavenumber_with_the_rest_of_the_film_held_per_cm": 584, "each_step's_start,_saddle_and_end_over_the_path's_start,_at_the_search's_settings,_eV": [[0.0, 2.82, 2.53], [2.53, 2.58, 1.07]], "bare_film": {"M's_neighbours_Å": "S 2.05, Ge 2.24", "X's_neighbours_Å": "S 2.05, Ge 2.26", "angles_at_X_from_M_degrees": [101], "distances_Å": {"M–X": 2.05}, "Bader_charges": {"M": -0.32, "X": -0.31}, "gap_at_Γ_eV": {"r²SCAN+rVV10": 1.73, "PBE0-D3(BJ)": 3.0}}, "before the top": {"distances_Å": {"M–X": 2.06, "M–Y": 2.93, "Y–H": 0.97, "X–H": 2.95}, "Bader_charges": {"M": -0.27, "X": -0.32, "Y": -1.26, "H": 0.6}, "Y's_neighbours_Å": "H 0.97, H 0.97", "gap_at_Γ_eV": {"r²SCAN+rVV10": 1.73, "PBE0-D3(BJ)": 3.01}}, "top": {"distances_Å": {"M–X": 2.07, "M–Y": 2.11, "Y–H": 1.89, "X–H": 1.4}, "Bader_charges": {"M": 0.05, "X": -0.14, "Y": -1.09, "H": 0.24}, "gap_at_Γ_eV": {"r²SCAN+rVV10": 1.52, "PBE0-D3(BJ)": 2.88}}, "products": {"distances_Å": {"M–X": 3.03, "M–Y": 1.66, "Y–H": 4.86, "X–H": 1.36}, "Bader_charges": {"M": 0.23, "X": -0.32, "Y": -1.15, "H": 0.03}, "Y's_neighbours_Å": "H 0.98, S 1.66", "gap_at_Γ_eV": {"r²SCAN+rVV10": 1.78, "PBE0-D3(BJ)": 3.07}}, "atoms_about_M_at_the_top_Å": "S(M) 0.00 0.00 0.00; S(X) -0.62 -1.81 0.79; O(Y) 1.65 -1.17 -0.59; Ge -2.15 0.79 0.59; H(H) 0.33 -2.41 -0.04; H 2.35 -1.03 0.08; Ge -2.71 -2.32 -0.30; S 0.85 -4.07 -1.58", "rates": {"25 °C": {"log10_prefactor_per_s": 14.1, "log10_rate_once_there_per_s": -34.1, "log10_rate_at_1_bar_per_s": -35.1, "its_range_over_the_methods": [-41.0, -30.8], "free_energy_of_reaction_eV": 1.16}, "400 °C": {"log10_prefactor_per_s": 12.9, "log10_rate_once_there_per_s": -8.4, "log10_rate_at_1_bar_per_s": -12.4, "its_range_over_the_methods": [-15.0, -10.5], "free_energy_of_reaction_eV": 1.73}, "900 °C": {"log10_prefactor_per_s": 12.5, "log10_rate_once_there_per_s": 0.3, "log10_rate_at_1_bar_per_s": -4.4, "its_range_over_the_methods": [-5.9, -3.3], "free_energy_of_reaction_eV": 2.44}}}}, {"cell": 5, "atoms_M_and_X": [55, 51], "chosen_for": "being typical", "outcome": "The path has 2 saddles. The products' lowest form is 0.09 eV under the path's own end.", "over_the_free_gas_and_the_bare_film_eV": {"before the top": {"r²SCAN+rVV10": -0.35, "r²SCAN": -0.16, "rev-vdW-DF2": -0.27, "PBE0-D3(BJ)": -0.26}, "top": {"r²SCAN+rVV10": 2.59, "r²SCAN": 2.81, "rev-vdW-DF2": 2.35, "PBE0-D3(BJ)": 2.89}, "products": {"r²SCAN+rVV10": 0.62, "r²SCAN": 0.83, "rev-vdW-DF2": 0.65, "PBE0-D3(BJ)": 0.74}}, "barrier_eV": {"r²SCAN+rVV10": 2.94, "r²SCAN": 2.97, "rev-vdW-DF2": 2.62, "PBE0-D3(BJ)": 3.16}, "r²SCAN+rVV10": {"zero-point_energies_to_add_eV": {"before the top": 0.07, "top": -0.02, "products": 0.02}, "top's_imaginary_wavenumber_with_the_rest_of_the_film_held_per_cm": 255, "each_step's_start,_saddle_and_end_over_the_path's_start,_at_the_search's_settings,_eV": [[0.0, 2.85, 2.68], [2.68, 2.91, 1.03]], "bare_film": {"M's_neighbours_Å": "S 2.06, Ge 2.23", "X's_neighbours_Å": "S 2.06, Ge 2.25", "angles_at_X_from_M_degrees": [102], "distances_Å": {"M–X": 2.06}, "Bader_charges": {"M": -0.32, "X": -0.32}, "gap_at_Γ_eV": {"r²SCAN+rVV10": 1.48, "PBE0-D3(BJ)": 2.72}}, "before the top": {"distances_Å": {"M–X": 2.05, "M–Y": 3.15, "Y–H": 0.97, "X–H": 3.66}, "Bader_charges": {"M": -0.32, "X": -0.31, "Y": -1.25, "H": 0.62}, "Y's_neighbours_Å": "H 0.97, H 0.97", "gap_at_Γ_eV": {"r²SCAN+rVV10": 1.55, "PBE0-D3(BJ)": 2.81}}, "top": {"distances_Å": {"M–X": 2.35, "M–Y": 1.73, "Y–H": 2.62, "X–H": 1.36}, "Bader_charges": {"M": 0.27, "X": -0.14, "Y": -1.11, "H": 0.06}, "gap_at_Γ_eV": {"r²SCAN+rVV10": 1.32, "PBE0-D3(BJ)": 2.59}}, "products": {"distances_Å": {"M–X": 3.69, "M–Y": 1.65, "Y–H": 4.23, "X–H": 1.35}, "Bader_charges": {"M": 0.25, "X": -0.31, "Y": -1.17, "H": 0.0}, "Y's_neighbours_Å": "H 0.99, S 1.65", "gap_at_Γ_eV": {"r²SCAN+rVV10": 1.46, "PBE0-D3(BJ)": 2.7}}, "atoms_about_M_at_the_top_Å": "S(M) 0.00 0.00 0.00; O(Y) 0.22 -0.91 1.46; H -0.49 -0.59 2.07; S(X) 0.45 -2.11 -0.94; Ge -0.62 0.33 -2.31; H(H) 0.40 -3.09 0.02; Ge -1.63 -2.74 -1.76; S 1.72 -2.57 3.04; S 0.76 -5.64 0.92", "rates": {"25 °C": {"log10_prefactor_per_s": 13.7, "log10_rate_once_there_per_s": -36.0, "log10_rate_at_1_bar_per_s": -38.3, "its_range_over_the_methods": [-43.3, -34.2], "free_energy_of_reaction_eV": 1.05}, "400 °C": {"log10_prefactor_per_s": 12.8, "log10_rate_once_there_per_s": -9.3, "log10_rate_at_1_bar_per_s": -14.1, "its_range_over_the_methods": [-16.4, -12.3], "free_energy_of_reaction_eV": 1.61}, "900 °C": {"log10_prefactor_per_s": 12.5, "log10_rate_once_there_per_s": -0.2, "log10_rate_at_1_bar_per_s": -5.7, "its_range_over_the_methods": [-7.0, -4.7], "free_energy_of_reaction_eV": 2.3}}}}, {"cell": 5, "atoms_M_and_X": [71, 100], "chosen_for": "low products", "outcome": "r²SCAN+rVV10's search for the path failed here. The search hadn't ended after 72 DFT calculations. A separate relaxation, from the potential's products, did converge, and only those products are given.", "over_the_free_gas_and_the_bare_film_eV": {"products": {"r²SCAN+rVV10": 0.16, "r²SCAN": 0.3, "rev-vdW-DF2": 0.25, "PBE0-D3(BJ)": 0.18}}, "r²SCAN+rVV10": {"zero-point_energies_to_add_eV": {"products": 0.02}, "bare_film": {"M's_neighbours_Å": "S 2.06, Ge 2.28", "X's_neighbours_Å": "S 2.06, Ge 2.31", "angles_at_X_from_M_degrees": [114], "distances_Å": {"M–X": 2.06}, "Bader_charges": {"M": -0.3, "X": -0.3}, "gap_at_Γ_eV": {"r²SCAN+rVV10": 1.48, "PBE0-D3(BJ)": 2.72}}, "products": {"distances_Å": {"M–X": 3.2, "M–Y": 1.66, "Y–H": 5.92, "X–H": 1.35}, "Bader_charges": {"M": 0.25, "X": -0.37, "Y": -1.12, "H": 0.04}, "Y's_neighbours_Å": "H 0.98, S 1.66", "gap_at_Γ_eV": {"r²SCAN+rVV10": 1.48, "PBE0-D3(BJ)": 2.72}}, "atoms_about_M_in_the_products_Å": "S(M) 0.00 0.00 0.00; O(Y) 0.32 0.68 1.49; H -0.43 1.28 1.70; Ge 1.07 1.56 -1.21; S(X) -1.09 -1.24 -2.74; H(H) -1.00 -0.95 -4.06; Ge -1.89 -3.27 -3.17; S -0.12 -1.31 -6.41", "rates": {"25 °C": {"free_energy_of_reaction_eV": 0.59}, "400 °C": {"free_energy_of_reaction_eV": 1.13}, "900 °C": {"free_energy_of_reaction_eV": 1.81}}}}], "run_times": ["r²SCAN+rVV10 relaxation of the film alone, in VASP, 5 runs (102 atoms): 590 to 1,249 s each on 16 vCPUs (AMD EPYC, Intel Xeon).", "a search for the reaction's paths with the learned potential PET-MAD and D3(BJ), 5 runs (105 atoms): 1,868 to 4,320 s each on 8 vCPUs (AMD EPYC).", "r²SCAN+rVV10 search for the saddle and its two sides, in VASP, with the learned potential PET-MAD choosing the steps, 8 runs (105 atoms): 6,772 to 28,974 s each on 16 vCPUs (AMD EPYC, Intel Xeon).", "r²SCAN+rVV10 relaxation of the products, in VASP, with the learned potential PET-MAD choosing the steps, 8 runs (105 atoms): 525 to 1,071 s each on 16 vCPUs (AMD EPYC, Intel Xeon).", "r²SCAN+rVV10 relaxation of the film once the gas is taken out, in VASP, with the learned potential PET-MAD choosing the steps, 7 runs (102 atoms): 502 to 1,841 s each on 16 vCPUs (AMD EPYC, Intel Xeon).", "single points in r²SCAN+rVV10, then rev-vdW-DF2, then r²SCAN, then PBE0-D3(BJ), in VASP, 24 runs (3 to 105 atoms): 158 to 8,365 s each on 16 vCPUs (AMD EPYC, Intel Xeon).", "r²SCAN+rVV10 vibrations of the reacting atoms, by finite differences, in VASP, 26 runs (102 to 105 atoms): 1,618 to 8,441 s each on 16 vCPUs (AMD EPYC, Intel Xeon).", "r²SCAN+rVV10 single points with no spin, opposed spins and as a triplet, in VASP, 13 runs (105 atoms): 1,671 to 3,577 s each on 16 vCPUs (AMD EPYC, Intel Xeon).", "r²SCAN+rVV10 relaxation and vibrations of the free gas, in VASP (3 atoms): 507 s on 16 vCPUs (Intel Xeon)."]}